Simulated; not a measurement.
{"formula": "CrSb2O2Se3", "space_group": "I4/mmm", "property": "magnetic ground state among collinear orders", "method": {"name": "r²SCAN", "program": "dft", "known_error": "On metals of V to Ni other than oxides and halides in our tests, it told rightly whether a magnet has a net moment or is an antiferromagnet in 82 of 96, made strong magnets' net moments 14% too large on average, and gave moments to 13 of 22 that have no magnetic order. Its competing phases and elements may have used any of our builds. Put on one zero, their energies agreed within 0.13 meV per atom in nine of ten, but about one magnetic run in fifty ended in another state."}, "notes": ["The moments are spins alone, and a site's is that within a sphere whose radius is about 0.4 of its atom's shortest bond.", "A label such as Se1 counts that element's sites, in the structure's order.", "The values with spin–orbit coupling rest on a further run, with no atom moved and the spins started along c. All the others leave it out.", "Plain r²SCAN's moments in the antiferromagnetic metals that we tested were about right where the measured ones are large, but 1 to 2 μB too high where those are about 2 μB or less. Plain r²SCAN also gives moments, small or large, to many metals that have no magnetic order.", "Without a U, r²SCAN can turn an insulating sulfide or selenide with moments into a metal, as r²SCAN did GaV₄S₈ in our tests, though most such metals had no gap in HSE06 either."], "caution": "Some of these results are doubtful; see the notes after them.", "values": {"magnetic_order": "antiferromagnetic", "kind_of_order_is_decided_in_this_method": true, "net_moment_μB_per_formula_unit": 0.0, "site_moments_μB": {"Cr": [2.99, -2.99], "Se1": [0.04, -0.04], "Se2": [0.06, -0.06]}, "with_spin_orbit": {"sizes_of_spin_moments_μB": {"Cr": 2.99}}, "without_it_on_the_same_k_points": {"sizes_of_spin_moments_μB": {"Cr": 2.98}}, "list_of_orders": [{"order": "spins opposed in none of the Cr–Cr pairs at 3.71 Å, none at 5.25 Å and all at 10.74 Å", "energy_meV_per_magnetic_atom": -3.2}, {"order": "parallel spins", "energy_meV_per_magnetic_atom": 0}, {"order": "spins opposed in none of the Cr–Cr pairs at 3.71 Å, none at 5.25 Å and half at 10.74 Å", "energy_meV_per_magnetic_atom": 0.1}, {"order": "the ground state's order (spins opposed in half of the Cr–Cr pairs at 3.71 Å, half at 5.25 Å and 3/4 at 10.74 Å)", "energy_meV_per_magnetic_atom": 5.3}, {"order": "spins opposed in half of the Cr–Cr pairs at 3.71 Å, all at 5.25 Å and half at 10.74 Å", "energy_meV_per_magnetic_atom": 16.6}]}, "structure": {"cell": {"a": 3.708, "c": 20.84}, "sites": [["Cr", "2a", 0, 0, 0], ["Sb", "4e", 0, 0, 0.3113], ["O", "4d", 0, 0.5, 0.25], ["Se", "2b", 0, 0, 0.5], ["Se", "4e", 0, 0, 0.1193]], "relaxed_in": "r²SCAN", "starting_structure": "a calculated one, made by putting other elements into a structure from the Materials Project or the Crystallography Open Database and relaxing it with the learned potential PET-OMat"}, "ground_state": {"method": "r²SCAN", "program": "dft", "energy_above_hull_meV_per_atom": 373}, "notes_on_the_results": {"notes": ["By their coarse meshes of k-points, the list's energies can be several meV off.", "Spins are opposed in half of the Cr–Cr pairs at 3.71 Å and in half at 5.24 Å. The pairs that Se bridges at over 140° are Cr–Se–Cr at 5.24 Å (180°), half opposed.", "This is the lowest state found from 11 collinear starts. The list's distances and energies, per Cr, are from rougher runs with fewer k-points, on the structure relaxed from parallel spins. With the two compared states relaxed and with the full k-points, this state lies 5.8 meV per Cr below parallel spins. The order that is lowest in the list ends 3.2 meV per Cr above this one. The list leaves out further states, from +26 up.", "In its magnetic order, a distortion strains the crystal by up to 0.4% and shifts atoms by up to 0.03 Å, which is averaged out in the structure that is given."]}}